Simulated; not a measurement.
{"material": "amorphous SiO₂/largely crystalline HfO₂ with an oxide layer of 50% Gd and 50% Ta", "family": "dipole layers between amorphous silica and largely crystalline hafnia", "design": {"dopant": "Gd", "codopant": "Ta", "share": 50}, "added_cations_1e14_per_cm2": {"Gd": 3.63, "Ta": 3.63}, "method": "Learned potentials made this structure. NEP89 quenched the two films, and PET-MAD relaxed them, and then, with every mass set to 25 u, melted the middle of the stack at 5000 K, held it at 3200 K for 4.5 ps, cooled it to 1400 K in 9 ps and then to 100 K, and relaxed it. r²SCAN in VASP at 420 eV (PAW, Γ point, dipole correction) then relaxed it for up to 12 steps, towards 0.12 eV/Å. Atoms tagged 0 stayed where the potentials put them, and those tagged 2 moved as one body. A threshold shift is the vacuum step of a blank, which is the same stack with a layer of HfO₂, less this stack's. The learned potential is poor for open 4f shells, so it melted Y in place of Gd, and only the DFT relaxation tells the two apart. There Gd is trivalent, with its 4f electrons held in the core, so their levels are left out of the gap. Our DFT code has no PAW file of Eu, Gd or Yb with 4f in the core, so VASP calculated these cells. The undoped ones are our DFT code's.", "check_against_measurements": "This method missed its check: for six elements, differences between mean shifts were 0.32 V off, where 0.25 was allowed and predicting no change gives 0.44. That supports a large change's direction, and not its size. The other quantities are unchecked. Measured with Gd alone, in other stacks: about −0.35 V from a cap of unknown dose, though +0.11 V without the gate's silicon overlayer (Caraveo-Frescas et al., Applied Physics Letters, 2012).", "limits": "There is no silicon channel, gate metal or fixed charge, and the layer was put at the interface by hand. The potentials have no explicit long-range electrostatics. PET-MAD's energies favour large dipoles more than r²SCAN's do, so it probably exaggerates differences between layers. The slab's free faces can set its gap. The melt's height is fixed by an assumed volume for each oxide, which the added thickness mostly repeats.", "note": "This is one small glass. Its step scatters from glass to glass by 0.6 to 1.2 V, depending on the layer, so only the mean of many is a prediction. A state's shares are of its weight inside VASP's PAW spheres, and another division would give other shares.", "zero_of_the_shifts": "The blank only adds HfO₂ to HfO₂, which should shift nothing, yet its vacuum step lies 0.26 ± 0.05 V from that of the stack with no layer, for an unknown cause. So the zero of these shifts is unsure by about that much, and those from the blank were mostly more negative than the measured ones. This layer's mean shift is negative from the blank and positive from the stack with no layer, so the calculation doesn't show which way it moves a threshold.", "threshold_shift_of_all_cells_V": {"mean": -0.164, "standard_error": 0.07, "cells": 128, "mean_from_the_stack_with_no_layer": 0.1}, "r2SCAN": {"vacuum_step_hafnia_less_silica_eV": -0.305, "slab_gap_eV": 4.225, "highest_filled_state_shares": {"O": 0.93, "Si": 0.0, "Hf": 0.06, "Ta": 0.0, "Gd": 0.02}, "lowest_empty_state_shares": {"O": 0.16, "Si": 0.0, "Hf": 0.21, "Ta": 0.56, "Gd": 0.06}, "threshold_shift_V": -0.443, "largest_force_left_eV_per_angstrom": 0.189, "dopants": {"Gd": {"effective_coordination_number": 5.65, "oxygen_bond_angstrom": 2.285, "share_of_its_oxygens_on_Si": 0.13, "share_of_its_oxygens_on_Hf": 0.74}, "Ta": {"effective_coordination_number": 4.97, "oxygen_bond_angstrom": 1.948, "share_of_its_oxygens_on_Si": 0.05, "share_of_its_oxygens_on_Hf": 0.74}}, "Si_O_Si_bridges": 48, "oxygens_on_one_Si": 1, "O_O_bonds": 0}, "structure_from_the_learned_potentials": {"cell_angstrom": [10.5, 10.5, 29.0], "elements": "O Si Si O Si Si O O O O O O O O Si Si O Si O O Si O Si O O O O O O O O O Si Si Si Si O Si O O O O O O O O O Si Si Si O O Si O Si Si Si O O Si O Si O O O O O O O O Si O O O O Hf O Hf Hf O O Hf O O Hf O O O O O O O O O Hf O O O O Hf Hf O Hf Hf Hf O O Hf O Hf O O Hf Hf Hf O Hf O Hf Hf O Hf O O O O O O O O O O O O Hf O O Hf O O Hf Hf O O Ta Gd O O O O O O Gd O Ta O O O O O O Ta O Gd O Gd O Ta", "tags": "001111010100100111101010100001111000001110011111100001000101111000001001212112212111211222221112121212211222212222211212111111122121111222211212111111111111111111111111", "positions_angstrom": [[3.792, 8.636, 7.471], [7.759, 6.128, 5.738], [9.768, 1.172, 9.296], [5.477, 9.308, 12.13], [10.486, 8.73, 8.714], [2.091, 9.474, 10.76], [2.529, 9.743, 5.542], [4.016, 5.273, 9.67], [0.84, 8.974, 7.345], [9.629, 7.363, 8.802], [9.82, 1.981, 7.873], [0.315, 0.647, 5.853], [1.049, 8.595, 9.941], [5.934, 2.507, 5.447], [5.158, 8.145, 8.212], [5.898, 0.359, 11.592], [8.008, 3.506, 11.697], [3.19, 1.165, 8.878], [4.665, 1.381, 11.916], [5.305, 6.587, 7.83], [0.916, 1.367, 11.725], [7.894, 6.068, 7.349], [4.853, 5.252, 11.063], [7.062, 10.428, 5.401], [6.508, 2.972, 9.532], [6.581, 5.103, 5.289], [7.075, 1.338, 7.599], [5.059, 8.904, 5.164], [7.426, 7.683, 5.329], [5.028, 8.261, 9.805], [3.011, 8.442, 11.614], [6.117, 0.372, 9.985], [7.467, 4.069, 10.295], [0.003, 4.905, 5.876], [1.467, 10.311, 6.626], [2.9, 5.617, 5.671], [6.392, 8.9, 7.469], [5.436, 4.038, 5.755], [4.236, 3.982, 11.865], [4.747, 6.653, 11.922], [8.719, 1.575, 10.425], [0.161, 3.307, 5.723], [8.515, 2.015, 5.55], [6.414, 5.233, 10.705], [1.313, 10.272, 11.974], [0.7, 1.425, 10.111], [3.209, 2.452, 9.894], [8.42, 1.981, 12.166], [6.106, 1.546, 8.853], [7.073, 1.446, 5.981], [10.377, 5.223, 7.475], [4.625, 1.343, 8.179], [3.629, 8.592, 5.835], [8.664, 4.829, 9.478], [6.535, 8.962, 5.83], [9.963, 1.967, 6.253], [4.356, 5.309, 8.094], [2.167, 2.272, 12.229], [9.2, 5.596, 5.155], [3.602, 2.532, 11.481], [3.081, 10.38, 9.891], [4.603, 8.159, 11.345], [9.618, 10.073, 8.962], [1.372, 5.433, 5.203], [4.016, 4.548, 5.084], [2.956, 5.472, 7.296], [5.168, 4.098, 7.37], [2.117, 0.875, 7.7], [10.109, 1.76, 12.592], [3.246, 7.139, 5.263], [9.157, 5.873, 8.328], [7.278, 0.762, 12.271], [4.285, 7.556, 23.917], [4.32, 8.469, 16.652], [0.788, 10.371, 23.872], [6.214, 0.38, 19.855], [4.431, 1.17, 19.918], [0.787, 3.751, 22.382], [4.288, 9.002, 22.395], [0.676, 3.927, 20.29], [6.039, 5.166, 21.9], [1.935, 5.222, 15.815], [7.744, 4.192, 20.113], [2.988, 0.882, 17.724], [4.286, 3.75, 22.384], [6.89, 1.591, 17.232], [4.033, 5.166, 16.009], [6.039, 10.416, 21.91], [0.786, 5.116, 23.857], [7.784, 10.37, 23.871], [7.789, 5.117, 23.857], [2.537, 5.165, 21.901], [7.876, 9.402, 20.223], [1.647, 6.04, 17.548], [2.754, 0.091, 19.755], [7.784, 2.312, 23.913], [9.984, 2.335, 17.54], [7.784, 7.557, 23.915], [6.066, 9.521, 18.426], [6.036, 6.412, 23.487], [2.566, 9.836, 16.406], [4.285, 2.31, 23.915], [0.787, 9.004, 22.397], [8.11, 2.966, 18.182], [9.721, 0.159, 19.803], [2.537, 2.636, 22.099], [9.537, 7.89, 22.105], [7.787, 9.004, 22.396], [9.535, 10.416, 21.915], [5.806, 5.148, 19.75], [6.036, 7.889, 22.104], [2.536, 10.417, 21.912], [9.536, 6.411, 23.487], [9.535, 1.169, 23.496], [2.536, 6.412, 23.487], [4.012, 6.277, 19.305], [9.718, 5.363, 19.898], [0.787, 2.313, 23.911], [7.8, 8.311, 18.366], [6.036, 1.165, 23.494], [6.352, 6.913, 18.729], [8.826, 5.51, 16.169], [10.33, 4.877, 15.159], [0.967, 6.399, 19.982], [0.702, 9.314, 20.278], [6.849, 5.916, 15.514], [9.488, 9.658, 18.041], [9.536, 2.637, 22.101], [4.291, 10.368, 23.869], [6.146, 4.159, 17.958], [4.288, 5.116, 23.857], [3.214, 9.425, 14.553], [9.057, 7.17, 19.419], [1.116, 0.799, 16.013], [4.54, 8.078, 18.602], [9.537, 5.165, 21.899], [6.035, 2.637, 22.1], [7.785, 3.752, 22.382], [2.537, 7.891, 22.105], [1.613, 3.214, 15.868], [2.409, 4.988, 19.64], [2.536, 1.167, 23.494], [4.258, 9.128, 20.309], [0.787, 7.557, 23.916], [7.035, 1.639, 15.336], [1.452, 8.348, 13.839], [5.935, 0.295, 14.781], [4.275, 4.019, 20.311], [2.572, 8.985, 18.39], [8.003, 1.459, 19.635], [9.721, 8.716, 14.134], [5.634, 3.02, 15.033], [10.116, 2.481, 15.099], [9.282, 7.37, 16.844], [9.345, 9.263, 15.836], [0.908, 8.711, 16.124], [7.482, 8.836, 16.169], [0.979, 1.186, 19.343], [8.827, 0.596, 15.535], [8.021, 3.539, 16.107], [2.019, 6.441, 14.295], [1.464, 2.11, 17.545], [9.151, 4.814, 18.009], [0.608, 7.843, 18.402], [2.43, 3.524, 18.284], [5.487, 8.767, 14.952], [8.174, 2.356, 13.84], [5.728, 4.522, 16.112]]}, "structure_after_r2SCAN": {"cell_angstrom": [10.5, 10.5, 29.0], "elements": "O Si Si O Si Si O O O O O O O O Si Si O Si O O Si O Si O O O O O O O O O Si Si Si Si O Si O O O O O O O O O Si Si Si O O Si O Si Si Si O O Si O Si O O O O O O O O Si O O O O Hf O Hf Hf O O Hf O O Hf O O O O O O O O O Hf O O O O Hf Hf O Hf Hf Hf O O Hf O Hf O O Hf Hf Hf O Hf O Hf Hf O Hf O O O O O O O O O O O O Hf O O Hf O O Hf Hf O O Ta Gd O O O O O O Gd O Ta O O O O O O Ta O Gd O Gd O Ta", "tags": "001111010100100111101010100001111000001110011111100001000101111000001001212112212111211222221112121212211222212222211212111111122121111222211212111111111111111111111111", "positions_angstrom": [[3.792, 8.636, 7.471], [7.759, 6.128, 5.738], [9.779, 1.167, 9.29], [5.522, 9.309, 12.106], [10.489, 8.727, 8.716], [2.115, 9.462, 10.74], [2.529, 9.743, 5.542], [4.023, 5.282, 9.67], [0.84, 8.974, 7.345], [9.624, 7.367, 8.789], [9.82, 1.981, 7.873], [0.315, 0.647, 5.853], [1.064, 8.586, 9.927], [5.934, 2.507, 5.447], [5.158, 8.145, 8.212], [5.93, 0.357, 11.586], [8.039, 3.509, 11.668], [3.191, 1.163, 8.881], [4.7, 1.382, 11.904], [5.305, 6.587, 7.83], [0.945, 1.353, 11.704], [7.894, 6.068, 7.349], [4.862, 5.257, 11.065], [7.062, 10.428, 5.401], [6.502, 2.979, 9.523], [6.581, 5.103, 5.289], [7.075, 1.338, 7.599], [5.059, 8.904, 5.164], [7.426, 7.683, 5.329], [5.054, 8.257, 9.799], [3.042, 8.419, 11.574], [6.13, 0.371, 9.973], [7.471, 4.072, 10.284], [0.003, 4.905, 5.876], [1.467, 10.311, 6.626], [2.9, 5.617, 5.671], [6.392, 8.9, 7.469], [5.436, 4.038, 5.755], [4.248, 3.984, 11.859], [4.787, 6.657, 11.926], [8.724, 1.589, 10.396], [0.161, 3.307, 5.723], [8.515, 2.015, 5.55], [6.42, 5.234, 10.692], [1.358, 10.27, 11.946], [0.718, 1.402, 10.087], [3.224, 2.446, 9.898], [8.445, 1.985, 12.152], [6.105, 1.547, 8.854], [7.073, 1.446, 5.981], [10.377, 5.223, 7.475], [4.625, 1.343, 8.179], [3.629, 8.592, 5.835], [8.667, 4.834, 9.47], [6.535, 8.962, 5.83], [9.963, 1.967, 6.253], [4.356, 5.309, 8.094], [2.187, 2.264, 12.217], [9.2, 5.596, 5.155], [3.626, 2.529, 11.487], [3.107, 10.361, 9.867], [4.641, 8.158, 11.344], [9.619, 10.07, 8.945], [1.372, 5.433, 5.203], [4.016, 4.548, 5.084], [2.956, 5.472, 7.296], [5.168, 4.098, 7.37], [2.117, 0.875, 7.7], [10.129, 1.754, 12.54], [3.246, 7.139, 5.263], [9.157, 5.873, 8.328], [7.321, 0.749, 12.244], [4.5, 7.7, 23.746], [4.502, 8.502, 16.532], [1.003, 10.514, 23.701], [6.44, 0.496, 19.676], [4.663, 1.285, 19.724], [1.002, 3.894, 22.211], [4.503, 9.146, 22.224], [0.899, 4.051, 20.116], [6.254, 5.309, 21.73], [2.188, 5.178, 15.828], [7.96, 4.302, 19.98], [3.198, 0.998, 17.532], [4.502, 3.893, 22.213], [7.045, 1.684, 17.219], [4.272, 5.218, 15.962], [6.254, 10.559, 21.74], [1.001, 5.26, 23.686], [8.0, 10.514, 23.7], [8.004, 5.261, 23.686], [2.752, 5.308, 21.73], [8.088, 9.531, 20.068], [1.956, 6.134, 17.515], [2.99, 0.226, 19.606], [8.0, 2.456, 23.742], [10.147, 2.452, 17.414], [8.0, 7.701, 23.745], [6.276, 9.608, 18.286], [6.251, 6.556, 23.316], [2.782, 9.91, 16.265], [4.5, 2.454, 23.744], [1.002, 9.148, 22.226], [8.297, 3.091, 18.102], [9.934, 0.288, 19.666], [2.753, 2.779, 21.929], [9.752, 8.033, 21.934], [8.002, 9.147, 22.225], [9.751, 10.56, 21.744], [5.994, 5.284, 19.614], [6.251, 8.033, 21.933], [2.751, 10.56, 21.742], [9.751, 6.554, 23.316], [9.75, 1.312, 23.325], [2.752, 6.556, 23.316], [4.237, 6.414, 19.216], [9.929, 5.476, 19.757], [1.002, 2.456, 23.741], [8.012, 8.413, 18.255], [6.251, 1.308, 23.323], [6.56, 7.024, 18.576], [9.006, 5.628, 16.077], [10.531, 4.965, 15.15], [1.169, 6.506, 19.892], [0.916, 9.455, 20.134], [7.04, 6.031, 15.342], [9.697, 9.768, 17.922], [9.751, 2.781, 21.931], [4.506, 10.512, 23.698], [6.366, 4.28, 17.857], [4.503, 5.26, 23.686], [3.376, 9.44, 14.433], [9.266, 7.272, 19.291], [1.191, 0.777, 15.946], [4.753, 8.192, 18.484], [9.753, 5.308, 21.729], [6.25, 2.78, 21.93], [8.001, 3.895, 22.212], [2.752, 8.034, 21.934], [1.81, 3.19, 15.665], [2.61, 5.121, 19.452], [2.752, 1.311, 23.324], [4.474, 9.27, 20.161], [1.002, 7.7, 23.745], [7.13, 1.629, 15.311], [1.648, 8.253, 13.791], [6.043, 0.268, 14.778], [4.472, 4.146, 20.134], [2.816, 9.133, 18.258], [8.243, 1.58, 19.529], [9.918, 8.77, 14.054], [5.75, 3.019, 15.003], [10.211, 2.582, 15.025], [9.512, 7.459, 16.733], [9.606, 9.365, 15.761], [1.152, 8.737, 16.017], [7.718, 8.896, 16.094], [1.2, 1.291, 19.198], [8.942, 0.656, 15.452], [8.15, 3.656, 16.018], [2.276, 6.35, 14.296], [1.648, 2.179, 17.389], [9.332, 4.924, 17.887], [0.841, 7.958, 18.308], [2.583, 3.679, 18.032], [5.775, 8.659, 14.884], [8.207, 2.383, 13.797], [5.977, 4.582, 15.996]]}, "run_times": ["melt and quench of 2 cells with the learned potential PET-MAD, 64 runs (168 atoms): 2,312 to 5,656 s each on 4 vCPUs (AMD EPYC, Intel Xeon).", "r²SCAN relaxation in VASP, 128 runs (168 atoms): 1,260 to 5,704 s each on 16 vCPUs (AMD EPYC, Intel Xeon).", "HSE06 single point in VASP, 4 runs (168 atoms): 2,047 to 4,325 s each on 16 vCPUs (AMD EPYC)."]}